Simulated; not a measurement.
{"formula": "ZnS", "space_group": "P6_3mc", "property": "the elastic constants, and the bulk, shear and Young's moduli", "method": {"name": "small strains, starting from the crystal as relaxed in rev-vdW-DF2", "program": "VASP 6.6.1", "run_in": "rev-vdW-DF2", "as_run": ["VASP strained the relaxed crystal, in rev-vdW-DF2."], "in_general": "The cell is strained slightly along each independent direction, its atoms are relaxed, and the elastic constants are read from the stresses, in the ground state's own method and magnetic order. The moduli are Hill's means for a dense polycrystal at 0 K. They say how a perfect crystal gives at first, and nothing of when it yields or breaks. Our DFT code, VASP or ABINIT gives the forces and stresses, and our own scripts fit the constants to them. Outside our DFT code they also relax the atoms, and they correct VASP's stress for its cutoff."}, "notes": ["VASP strained the relaxed crystal, in rev-vdW-DF2."], "structure": {"cell": {"a": 3.819, "c": 6.272}, "sites": [["Zn", "2b", "1/3", "2/3", 0], ["S", "2b", "1/3", "2/3", 0.3738]], "relaxed_in": "rev-vdW-DF2", "starting_structure": "a measured one from the Crystallography Open Database"}, "values": {"bulk_modulus_in_GPa": 72, "shear_modulus_in_GPa": 32, "Young's_modulus_in_GPa": 85}, "notes_on_the_results": {"notes": ["Elastic constants in GPa (atoms relaxed under strains of about 1%, x along a and y in the plane of a and b): C₁₁ = 118, C₁₂ = 55.3, C₁₃ = 40.6, C₃₃ = 141, C₄₄ = 27.0.", "A polycrystal, by Hill's mean: bulk modulus 72.3 GPa, shear modulus 32.4 GPa, Young's modulus 84.5 GPa, Poisson's ratio 0.31."]}, "run_times": {"this_calculation": ["The learned potential PET-OMat, finite-difference Hessian to precondition DFT's relaxation, 4 runs (4 atoms): 8 to 9 s each on 4 vCPUs (AMD EPYC), summing to 35 s.", "VASP, rev-vdW-DF2 relaxation in a fixed cell for the elastic constants, 4 runs (4 atoms, 320 k-points): from 36 s (2 steps) to 75 s (3 steps) on 16 vCPUs, summing to 3.4 min.", "Together these used 57 vCPU-minutes."]}}